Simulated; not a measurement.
{"title": "Co-reactant's ligand exchange, on α-cristobalite SiO₂(101) with 4.9 single silanols per nm²: first Al(iBu)₃ binds at O–H and loses iBu as isobutane; and in this step H₂O replaces the grafted group's iBu with OH, releasing isobutane", "sort": "co-reactant's ligand exchange", "process": "Steps of this sort occur in a co-reactant's half-cycle of atomic layer deposition. These molecules and this surface are one of many combinations that were calculated for comparison, and need not be a working process.", "equation": "O–Al(iBu)₂* + H₂O → O–Al(iBu)(OH)* + isobutane", "notation": "A star marks what is bound to the surface. The atoms before a grafted atom count the surface's hydrogens that its ligands have taken, and it may be bonded to more. iBu is isobutyl.", "surface": "α-cristobalite SiO₂(101) with 4.9 single silanols per nm², carrying the product of O–H* + Al(iBu)₃ → O–Al(iBu)₂* + isobutane. Its Al atom is bonded to one O and one OH of the face's own", "molecules": ["Al(iBu)₃, triisobutylaluminium (TIBA)", "H₂O, water", "isobutane"], "series": [{"series": "on several surfaces: first Al(iBu)₃ binds at X–H and loses iBu as isobutane; and in this step H₂O replaces the grafted group's iBu with OH, releasing isobutane", "what_changes": "the surface", "here": "α-cristobalite SiO₂(101) with 4.9 single silanols per nm²"}, {"series": "on α-cristobalite SiO₂(101) with 4.9 single silanols per nm²: first AlL₃ binds at O–H and loses L as HL; and in this step H₂O replaces the grafted group's L with OH, releasing HL", "what_changes": "the ligand L", "here": "iBu"}, {"series": "on α-cristobalite SiO₂(101) with 4.9 single silanols per nm²: first Al(iBu)₃ binds at O–H and loses iBu as isobutane; and in this step HY replaces the grafted group's iBu with Y, releasing isobutane", "what_changes": "the molecule HY", "here": "H₂O"}, {"series": "on α-cristobalite SiO₂(101) with 4.9 single silanols per nm²: first Al(iBu)₃ binds at O–H and loses iBu as isobutane; and in this step H₂O replaces the grafted group's iBu with OH, releasing isobutane, with or without a helper, whose own adsorption counts in energies from the gas", "what_changes": "the helping molecule", "here": "none"}], "method": {"slab": "The slab was cut from the bulk crystal, with two sheets of tetrahedra. Its lowest layers are held at the bulk's places, and their cut bonds are capped with H. Its top was annealed with the learned potential PET-MAD-S 1.6, and r²SCAN+rVV10 then chose among several forms. The cell has r²SCAN+rVV10's own lattice constants. For this record DFT relaxed all but the 40 held atoms of the slab's 138 (AlSi₃₂C₈H₃₃O₆₄), in a periodic cell of 12.86 by 12.86 Å at 99° (1.63 nm²) that is 27.5 Å high. Any DFT that went into making the slab beforehand, as for its lattice constants, was done in our DFT code, another plane-wave PAW code.", "dft": "Plane-wave PAW DFT in VASP 6.6.1, with a cutoff of 500 eV, the Γ point alone, Gaussian smearing of 0.01 eV and a dipole correction. Each gas is one molecule in a box, at the same cutoff. The PAW datasets are VASP's Al, C_GW_new, H_GW, O_GW_new and Si, whose projectors are applied in real space on slabs. Structures were converged on r²SCAN+rVV10's own forces, to 0.03 eV/Å unless a doubt says otherwise, by our optimiser, in which a learned potential only chooses the next point. Each energy is then a single point from a fresh start, with its total moment held at a whole number. Where a closed shell on a slab had orbitals that polarise easily, or a narrow gap, a start with opposed moments was tried too, and a triplet if that won, if the gap was narrow or, in r²SCAN+rVV10, if one atom had filled and empty levels close together. A molecule with a small gap was tried at other total moments. Other methods began from r²SCAN+rVV10's moments, and on a slab kept an open shell's total. The lowest state is given, and that search can miss a lower one. The values in HSE06-D3(BJ), rev-vdW-DF2 and RPBE are such single points on r²SCAN+rVV10's structures, and not those methods' own minima or saddles. RPBE has no dispersion term, so can put a state that dispersion binds, as it does a large adsorbed molecule, far too high. Short launches in RPBE start each run, seed its spins, and print the charges of r²SCAN+rVV10's orbitals, which they then hold still. Their energies and forces, of which VASP can warn, aren't used.", "search": "Paths were searched with the potential PET-MAD (PET-MAD-S 1.6, learned from r²SCAN without spin), with D3(BJ) added. From 6 choices of reacting atoms it relaxed 278 poses with the bonds half made, tried to climb from 34 of them to saddles, and drove the bonds from 20 other starts, and found 48 paths, repeats included. The choices were of these sorts: at the grafted Al, with the molecule's hydrogen going straight to the iBu; at the grafted Al, with the molecule's proton passed on by an OH bonded to one Si; at the grafted Al, with the molecule's proton passed on by an OH bonded to one Al and one Si. A second learned potential made 170 further searches for saddles and relaxed 200 poses of the adsorbed gas. 10 of the lowest paths were then tried in DFT. The record gives one that runs downhill from the gas if there is one, and otherwise the lowest, preferring those without side reactions. Each saddle has a negative curvature in DFT, and was followed down on both sides. A lower path, or another reaction altogether, may exist. Any barrier between the gas and the path's start wasn't searched for in DFT.", "clusters": "A value “on a cluster” is the slab's in HSE06-D3(BJ), plus the named method's less HSE06-D3(BJ)'s on C5H19AlO3Si, which is cut from each structure around the reacting atoms, with H on its 5 cut bonds. A gas is its own cluster. Those runs are PySCF's, all-electron and scalar-relativistic (X2C), with density fitting and no counterpoise correction. The functionals are in x2c-TZVPPall with added diffuse functions, and the VV10 and rVV10 terms are evaluated on densities that were converged without them. CCSD(T) is on restricted Hartree–Fock orbitals in x2c-TZVPPall, with a frozen core, and without the empty natural orbitals that MP2 and HSE06 hardly fill. MP2 adds those orbitals and the step to x2c-QZVPPall with diffuse functions, without extrapolating. Whatever the cluster leaves out, such as most of a molecule's binding by dispersion, stays the hybrid's. As a test of the cut, the change from r²SCAN+rVV10 to HSE06-D3(BJ) in the barrier differs by 0.01 eV between cluster and slab, or 1% of that value. In six other cases, ωB97M-V's values on a cluster lay a mean 0.07 eV (6%) from its values on the whole slab in our DFT code, mostly binding more, and 0.19 eV (25%) for one adsorption.", "zero_point_terms": "They are harmonic, from the vibrations of 16 atoms at and around the reacting bonds, with all the others held. Each is for r²SCAN+rVV10's own states, and needn't suit a method whose value is between others. None is given for a value whose free molecule isn't wholly among those atoms. DFT's are from central differences of 0.03 Å, which soften the turning of an X–H, so that a free H₂'s or HF's reads up to about 200i cm⁻¹. "}, "known_errors": ["This sort of step missed our check against measurements. Against 4 measured apparent activation energies, of silanes with silica's OH and of water with Al–CH₃, with zero-point terms added, r²SCAN+rVV10 was off by 0.27 eV on average (31% of their mean size), and too low in 2. On the same structures the error was 0.26 eV (30%) in HSE06-D3(BJ), 0.28 eV (33%) in rev-vdW-DF2, 0.48 eV (56%) in RPBE. Of 5 differences over 0.3 eV between those cases, r²SCAN+rVV10 had the right sign in 3, and was off by 0.45 eV (55%) on average. One reference was measured in supercritical CO₂, and one is our slope through two measured rates. No barrier of a metal precursor, or on a nitride, was checked. As a rough test of energies, one molecule's ligand exchanges in r²SCAN+rVV10 released this share of a whole cycle's measured heat, which includes the film's condensation: 72% for Al₂O₃. These checks, and any counts of repeated searches, are from calculations in our DFT code, another code. On our DFT code's structures for 81 cases, VASP's barriers and energies differed from that code's by a mean 0.016 eV in r²SCAN+rVV10 (1.4% of their mean size), by 0.009 eV or less in HSE06-D3(BJ) and RPBE (under 1%), and by 0.031 eV in rev-vdW-DF2 (3%). In the 38 quickest of 64 cases that were repeated whole, r²SCAN+rVV10's values differed by a median 0.013 eV (1%). But three of those searches ended with another path or site, and had values up to fourfold, or 1.5 eV, apart.", "In 97 random steps of this kind, searched with one potential, a second search with twice the tries found a path more than 0.1 eV lower, or one with no barrier, in 16, where barriers averaged 0.9 eV. Three slower ones hadn't ended, and neither search can find a mechanism that wasn't among its routes.", "In our DFT code, a finer k-mesh moved barriers and reaction energies by under 0.01 eV on average (under 1%), and by 0.17 eV at most.", "Energies are electronic ones, extrapolated to no smearing, with no zero-point, thermal or entropy terms and no spin–orbit coupling. They hold for this slab and coverage, and the slab's size wasn't varied for this case."], "reacting_bonds": {"site_and_mechanism": "at the grafted Al, with the molecule's proton passed on by an OH bonded to one Al and one Si", "bonds_to_form": ["Al112–O139", "H140–O104", "H108–C116"], "bonds_to_break": ["O139–H140", "O104–H108", "Al112–C116"]}, "outcome": "One saddle was found on the path.", "values": [{"quantity": "barrier", "definition": "The energy of the saddle less that of the path's start.", "eV": {"r²SCAN+rVV10": 0.6, "CCSD(T) on a cluster": 0.88, "HSE06-D3(BJ)": 0.73, "rev-vdW-DF2": 0.56, "RPBE": 0.72, "ωB97M-V on a cluster": 0.85}, "agreement": "The slab's 3 methods with dispersion span 0.17 eV, or 28% of r²SCAN+rVV10's value.", "zero_point_term_to_add_eV": {"r²SCAN+rVV10": -0.13}}, {"quantity": "saddle's energy from the gas", "definition": "The energy of the saddle less that of the reactants apart. It's negative where the saddle lies below the gas's level.", "eV": {"r²SCAN+rVV10": -0.37, "CCSD(T) on a cluster": 0.0, "HSE06-D3(BJ)": -0.2, "rev-vdW-DF2": -0.28, "RPBE": 0.17, "ωB97M-V on a cluster": -0.04}, "agreement": "The slab's 3 methods with dispersion agree on the sign, and span 0.17 eV, or 46% of r²SCAN+rVV10's value. RPBE, without dispersion, has the opposite sign to r²SCAN+rVV10.", "zero_point_term_to_add_eV": {"r²SCAN+rVV10": -0.02}}, {"quantity": "reverse barrier", "definition": "The energy of the saddle less that of the path's end.", "eV": {"r²SCAN+rVV10": 1.11, "CCSD(T) on a cluster": 1.36, "HSE06-D3(BJ)": 1.18, "rev-vdW-DF2": 1.08, "RPBE": 1.28, "ωB97M-V on a cluster": 1.35}, "agreement": "The slab's 3 methods with dispersion span 0.10 eV, or 9% of r²SCAN+rVV10's value.", "zero_point_term_to_add_eV": {"r²SCAN+rVV10": -0.13}}, {"quantity": "adsorption energy", "definition": "The energy of the path's start less that of the reactants apart. It's negative where the gas binds. The value includes a change of the surface's own, in which O104–Al112 parted. Only places near the reacting sites were searched.", "eV": {"r²SCAN+rVV10": -0.97, "CCSD(T) on a cluster": -0.88, "HSE06-D3(BJ)": -0.93, "rev-vdW-DF2": -0.84, "RPBE": -0.55, "ωB97M-V on a cluster": -0.88}, "agreement": "The slab's 3 methods with dispersion agree on the sign, and span 0.13 eV, or 13% of r²SCAN+rVV10's value. RPBE, without dispersion, has the same sign as r²SCAN+rVV10.", "zero_point_term_to_add_eV": {"r²SCAN+rVV10": 0.1}}, {"quantity": "reaction energy", "definition": "The energy of the products apart less that of the reactants apart. It's negative where the step releases energy. The surface after was relaxed from this path's end, and may not be in its lowest form.", "eV": {"r²SCAN+rVV10": -1.07, "CCSD(T) on a cluster": -1.01, "HSE06-D3(BJ)": -1.01, "rev-vdW-DF2": -1.05, "RPBE": -1.36, "ωB97M-V on a cluster": -1.0}, "agreement": "The slab's 3 methods with dispersion agree on the sign, and span 0.06 eV, or 6% of r²SCAN+rVV10's value. RPBE, without dispersion, has the same sign as r²SCAN+rVV10."}, {"quantity": "reaction energy to the lowest product found", "definition": "The same equation's energy, to the lowest product of a separate search over sites and conformers, which a learned potential proposed and DFT relaxed. No path to that product was calculated. This case's series take this value. Its route or site, before it relaxed: at the grafted Al, with the molecule's hydrogen going straight to the iBu. In it Al112 is bonded to O98, O139, C129 and O104; O139 is bonded to H141 and Al112.", "eV": {"r²SCAN+rVV10": -1.89, "HSE06-D3(BJ)": -1.75, "rev-vdW-DF2": -1.8, "RPBE": -2.03}, "agreement": "The slab's 3 methods with dispersion agree on the sign, and span 0.14 eV, or 7% of r²SCAN+rVV10's value. RPBE, without dispersion, has the same sign as r²SCAN+rVV10."}, {"quantity": "reaction energy before anything leaves", "definition": "The energy of the path's end less that of the reactants apart.", "eV": {"r²SCAN+rVV10": -1.48, "CCSD(T) on a cluster": -1.36, "HSE06-D3(BJ)": -1.38, "rev-vdW-DF2": -1.36, "RPBE": -1.11, "ωB97M-V on a cluster": -1.38}, "agreement": "The slab's 3 methods with dispersion agree on the sign, and span 0.12 eV, or 8% of r²SCAN+rVV10's value. RPBE, without dispersion, has the same sign as r²SCAN+rVV10.", "zero_point_term_to_add_eV": {"r²SCAN+rVV10": 0.11}}, {"quantity": "desorption energy of what leaves", "definition": "The energy of the products apart less that of the path's end. It includes the surface's relaxation afterwards, and no barrier to it was searched for.", "eV": {"r²SCAN+rVV10": 0.41, "CCSD(T) on a cluster": 0.35, "HSE06-D3(BJ)": 0.37, "rev-vdW-DF2": 0.31, "RPBE": -0.25, "ωB97M-V on a cluster": 0.39}, "agreement": "The slab's 3 methods with dispersion agree on the sign, and span 0.10 eV, or 24% of r²SCAN+rVV10's value. RPBE, without dispersion, has the opposite sign to r²SCAN+rVV10."}], "rate_constants": {"about": "log₁₀ of rates in s⁻¹ over one saddle at one site, by harmonic transition-state theory. Each takes its method's energies, and r²SCAN+rVV10's quantum vibrations of the atoms that the zero-point terms cover, with those under 50 cm⁻¹ raised to that. The spread is that of the methods with dispersion. It isn't the whole error, since tunnelling, other paths, anharmonic motion and the other atoms' entropy are left out. None is given where a barrier is too low for the theory, or from a molecule that the method binds by under 3kT. They haven't been checked against measurements, and aren't rates of growth or etching.", "tables": [{"of": "From the gas over the saddle. It's for a free site and an ideal gas at 1 Torr, and holds while adsorbed molecules mostly desorb again. None is given where they would mostly fill the site.", "rates": [{"celsius": 200, "log10_per_second": {"r²SCAN+rVV10": null, "CCSD(T) on a cluster": 2.2, "HSE06-D3(BJ)": 4.3, "rev-vdW-DF2": null, "RPBE": 0.4, "ωB97M-V on a cluster": 2.5}}, {"celsius": 300, "log10_per_second": {"r²SCAN+rVV10": null, "CCSD(T) on a cluster": 2.1, "HSE06-D3(BJ)": 3.8, "rev-vdW-DF2": 4.5, "RPBE": 0.6, "ωB97M-V on a cluster": 2.4}}, {"celsius": 400, "log10_per_second": {"r²SCAN+rVV10": 4.7, "CCSD(T) on a cluster": 2.0, "HSE06-D3(BJ)": 3.5, "rev-vdW-DF2": 4.1, "RPBE": 0.7, "ωB97M-V on a cluster": 2.2}, "spread_in_decades": 2.7}]}, {"of": "From the path's start over the saddle. The molecule can desorb instead, so this doesn't rank gases by how readily they react.", "rates": [{"celsius": 100, "log10_per_second": {"r²SCAN+rVV10": 5.9, "CCSD(T) on a cluster": 2.2, "HSE06-D3(BJ)": 4.3, "rev-vdW-DF2": 6.5, "RPBE": 4.4, "ωB97M-V on a cluster": 2.6}, "spread_in_decades": 4.3}, {"celsius": 200, "log10_per_second": {"r²SCAN+rVV10": 7.3, "CCSD(T) on a cluster": 4.3, "HSE06-D3(BJ)": 5.9, "rev-vdW-DF2": 7.7, "RPBE": 6.0, "ωB97M-V on a cluster": 4.7}, "spread_in_decades": 3.4}, {"celsius": 300, "log10_per_second": {"r²SCAN+rVV10": 8.1, "CCSD(T) on a cluster": 5.7, "HSE06-D3(BJ)": 7.0, "rev-vdW-DF2": 8.5, "RPBE": 7.1, "ωB97M-V on a cluster": 6.0}, "spread_in_decades": 2.8}, {"celsius": 400, "log10_per_second": {"r²SCAN+rVV10": 8.7, "CCSD(T) on a cluster": 6.6, "HSE06-D3(BJ)": 7.8, "rev-vdW-DF2": 9.0, "RPBE": 7.8, "ωB97M-V on a cluster": 6.9}, "spread_in_decades": 2.4}]}, {"of": "Backwards from the path's end over the saddle. The molecule can desorb instead, so this doesn't rank gases by how readily they react.", "rates": [{"celsius": 100, "log10_per_second": {"r²SCAN+rVV10": -1.1, "CCSD(T) on a cluster": -4.4, "HSE06-D3(BJ)": -2.0, "rev-vdW-DF2": -0.7, "RPBE": null, "ωB97M-V on a cluster": -4.3}, "spread_in_decades": 3.7}, {"celsius": 200, "log10_per_second": {"r²SCAN+rVV10": 1.7, "CCSD(T) on a cluster": -1.0, "HSE06-D3(BJ)": 1.0, "rev-vdW-DF2": 2.0, "RPBE": null, "ωB97M-V on a cluster": -0.9}, "spread_in_decades": 3.0}, {"celsius": 300, "log10_per_second": {"r²SCAN+rVV10": 3.5, "CCSD(T) on a cluster": 1.3, "HSE06-D3(BJ)": 2.9, "rev-vdW-DF2": 3.7, "RPBE": null, "ωB97M-V on a cluster": 1.4}, "spread_in_decades": 2.4}, {"celsius": 400, "log10_per_second": {"r²SCAN+rVV10": 4.7, "CCSD(T) on a cluster": 2.9, "HSE06-D3(BJ)": 4.2, "rev-vdW-DF2": 4.9, "RPBE": null, "ωB97M-V on a cluster": 2.9}, "spread_in_decades": 2.0}]}]}, "notes": ["HSE06-D3(BJ)'s exact exchange is on VASP's coarser grid (PRECFOCK = Fast). "], "states": {"about": "All of these are r²SCAN+rVV10's, unless a key names another method. An atom's number is its place in the cell, and a bonded neighbour is any atom within about 1.3 times the sum of the covalent radii, which at a saddle can be a mere contact. Energies count from the surface before the step, with any arriving gas far away. An imaginary wavenumber is from DFT's curvature along a direction that the optimiser's model gave, so its size is roughly a lower limit. Stiff vibrations are the harmonic ones above 1300 cm⁻¹, of the atoms around the reacting bonds alone. A slab's gap and edges are those of the whole thin slab at its k-points, surface states and underside included, so they aren't the material's own. Where a molecule has no bound empty level, its LUMO is a state of its box. The dipole is the whole cell's, and is positive where its positive end is on top. Bader's charges are from VASP's smooth valence density, in basins that critic2 found, and in tests lay up to 0.23 e from those of our DFT code (about 6% of Si's, and 10% of H's). ", "in_order": [{"state": "the surface before the step", "is": "a minimum", "lengths_Å": {"H108–C116": 3.86, "O104–H108": 0.98, "Al112–C116": 1.97}, "bonded_neighbours_Å": {"O104": "H108 0.98, Si81 1.68, Al112 2.01", "H108": "O104 0.98", "Al112": "O98 1.75, O104 2.01, C129 1.97, C116 1.97", "C116": "H125 1.10, H124 1.11, C114 1.54, Al112 1.97"}, "bader_charges_e": {"O104": -1.54, "H108": 0.69, "Al112": 2.35, "C116": -0.61}, "gap_eV": {"r²SCAN+rVV10": 4.27, "HSE06-D3(BJ)": 5.1}, "band_edges_from_the_vacuum_eV": {"r²SCAN+rVV10": {"highest_filled": -5.92, "lowest_empty": -1.65}, "HSE06-D3(BJ)": {"highest_filled": -6.52, "lowest_empty": -1.42}}, "dipole_e_Å": -0.13}, {"state": "the arriving gas", "is": "a molecule of H₂O", "lengths_Å": {"O139–H140": 0.96}, "stiff_vibrations_per_cm": [1629, 3778, 3882], "bonded_neighbours_Å": {"O139": "H140 0.96, H141 0.96", "H140": "O139 0.96"}, "bader_charges_e": {"O139": -1.25, "H140": 0.62}, "homo_lumo_gap_eV": {"r²SCAN+rVV10": 7.19, "HSE06-D3(BJ)": 7.95}}, {"state": "the path's start", "is": "a minimum", "energy_eV": -0.97, "lengths_Å": {"Al112–O139": 1.9, "H140–O104": 1.59, "H108–C116": 3.3, "O139–H140": 1.0, "O104–H108": 0.96, "Al112–C116": 1.98}, "bonded_neighbours_Å": {"O104": "H108 0.96, Si81 1.64", "H108": "O104 0.96", "Al112": "O98 1.75, O139 1.90, C129 1.97, C116 1.98", "C116": "H125 1.11, H124 1.11, C114 1.53, Al112 1.98", "O139": "H141 0.97, H140 1.00, Al112 1.90", "H140": "O139 1.00"}, "bader_charges_e": {"O104": -1.49, "H108": 0.7, "Al112": 2.37, "C116": -0.59, "O139": -1.44, "H140": 0.71, "sum over the atoms from the gas": -0.04}, "gap_eV": {"r²SCAN+rVV10": 4.2, "HSE06-D3(BJ)": 4.98}, "dipole_e_Å": 0.04, "other_bonds_since_the_reactants": "O104–Al112 parted"}, {"state": "the saddle", "is": "a saddle", "energy_eV": -0.37, "lengths_Å": {"Al112–O139": 1.83, "H140–O104": 1.42, "H108–C116": 1.41, "O139–H140": 1.05, "O104–H108": 1.25, "Al112–C116": 2.1}, "angles_deg": {"H140–O139–Al112": 103, "C116–Al112–O139": 100, "O139–H140–O104": 154, "H108–O104–H140": 83, "O104–H108–C116": 168, "Al112–C116–H108": 74}, "imaginary_wavenumber_per_cm": 1110, "bonded_neighbours_Å": {"O104": "H108 1.25, Si81 1.60", "H108": "O104 1.25", "Al112": "O98 1.74, O139 1.83, C129 1.96, C116 2.10", "C116": "H124 1.10, H125 1.11, C114 1.54, Al112 2.10", "O139": "H141 0.98, H140 1.05, Al112 1.83", "H140": "O139 1.05"}, "bader_charges_e": {"O104": -1.47, "H108": 0.46, "Al112": 2.38, "C116": -0.63, "O139": -1.46, "H140": 0.69}, "gap_eV": {"r²SCAN+rVV10": 5.05, "HSE06-D3(BJ)": 5.86}, "dipole_e_Å": 0.18, "other_bonds_since_the_reactants": "O104–Al112 parted"}, {"state": "the path's end", "is": "a minimum", "energy_eV": -1.48, "lengths_Å": {"Al112–O139": 1.71, "H140–O104": 0.99, "H108–C116": 1.1, "O139–H140": 1.64, "O104–H108": 2.48, "Al112–C116": 2.84}, "bonded_neighbours_Å": {"O104": "H140 0.99, Si81 1.60", "H108": "C116 1.10", "Al112": "O139 1.71, O98 1.72, C129 1.95", "C116": "H124 1.10, H108 1.10, H125 1.10, C114 1.53", "O139": "H141 0.97, Al112 1.71", "H140": "O104 0.99"}, "bader_charges_e": {"O104": -1.53, "H108": 0.0, "Al112": 2.36, "C116": -0.06, "O139": -1.51, "H140": 0.71}, "gap_eV": {"r²SCAN+rVV10": 5.52, "HSE06-D3(BJ)": 6.37}, "dipole_e_Å": 0.22, "other_bonds_since_the_reactants": "O104–Al112 parted"}, {"state": "the surface after the step", "is": "a minimum", "lengths_Å": {"Al112–O139": 1.7, "H140–O104": 0.99, "O139–H140": 1.69}, "stiff_vibrations_per_cm": [1419, 2992, 3032, 3282, 3585], "bonded_neighbours_Å": {"O104": "H140 0.99, Si81 1.60", "Al112": "O139 1.70, O98 1.72, C129 1.94", "O139": "H141 0.97, Al112 1.70", "H140": "O104 0.99"}, "bader_charges_e": {"O104": -1.53, "Al112": 2.35, "O139": -1.5, "H140": 0.71}, "gap_eV": {"r²SCAN+rVV10": 5.52, "HSE06-D3(BJ)": 6.35}, "band_edges_from_the_vacuum_eV": {"r²SCAN+rVV10": {"highest_filled": -7.03, "lowest_empty": -1.51}, "HSE06-D3(BJ)": {"highest_filled": -7.67, "lowest_empty": -1.33}}, "dipole_e_Å": 0.08, "other_bonds_since_the_reactants": "O104–Al112 parted"}, {"state": "the leaving gas", "is": "a molecule of C₄H₁₀", "lengths_Å": {"H108–C116": 1.1}, "stiff_vibrations_per_cm": [1331, 1392, 1484, 1486, 2992, 3009, 3079, 3090], "bonded_neighbours_Å": {"H108": "C116 1.10", "C116": "H125 1.09, H124 1.09, H108 1.10, C114 1.53"}, "bader_charges_e": {"H108": -0.02, "C116": 0.06}, "homo_lumo_gap_eV": {"r²SCAN+rVV10": 7.72, "HSE06-D3(BJ)": 8.11}}]}, "structures": {"about": "Positions in Å of the reacting groups and the atoms that hold them, with the vacuum along +z. The slab is periodic in its plane, so two bonded atoms may be printed a cell apart. The minima and saddles are r²SCAN+rVV10's.", "the path's start": "Si81 5.15 12.34 12.76; O98 1.25 11.11 13.91; O104 5.08 11.66 14.25; H108 5.37 12.21 14.99; Al112 1.81 10.86 15.55; C113 4.53 12.51 17.44; C114 3.05 12.90 17.53; C115 2.92 14.34 18.01; C116 2.33 12.66 16.20; H117 5.03 12.62 18.40; H118 4.66 11.48 17.11; H119 5.04 13.19 16.74; H120 2.59 12.25 18.29; H121 1.87 14.63 18.12; H122 3.37 15.03 17.27; H123 3.43 14.50 18.97; H124 2.89 13.19 15.40; H125 1.34 13.16 16.26; C129 0.76 9.73 16.78; O139 3.45 9.94 15.29; H140 4.12 10.54 14.85; H141 3.60 9.07 14.90", "the saddle": "Si81 5.05 12.35 12.83; O98 1.47 11.27 13.85; O104 4.81 11.76 14.30; H108 3.88 12.16 15.03; Al112 2.16 10.87 15.40; C113 5.20 12.64 17.37; C114 3.68 12.49 17.44; C115 3.08 13.48 18.44; C116 3.05 12.67 16.05; H117 5.64 12.52 18.37; H118 5.65 11.91 16.70; H119 5.47 13.64 17.01; H120 3.46 11.48 17.81; H121 2.00 13.36 18.53; H122 3.27 14.51 18.11; H123 3.52 13.36 19.43; H124 3.35 13.64 15.63; H125 1.96 12.85 16.18; C129 1.01 10.17 16.81; O139 3.66 9.83 15.18; H140 4.34 10.49 14.72; H141 3.84 8.95 14.81", "the path's end": "Si81 5.10 12.32 12.83; O98 1.25 11.14 13.90; O104 5.08 11.72 14.32; H108 3.09 12.52 15.54; Al112 1.81 10.35 15.32; C113 4.73 12.66 17.72; C114 3.25 12.28 17.71; C115 2.54 12.77 18.96; C116 2.57 12.84 16.46; H117 5.23 12.23 18.59; H118 5.23 12.30 16.82; H119 4.84 13.75 17.77; H120 3.19 11.18 17.68; H121 1.48 12.49 18.96; H122 2.59 13.86 19.03; H123 3.00 12.36 19.86; H124 2.62 13.94 16.46; H125 1.50 12.59 16.43; C129 0.64 9.83 16.79; O139 3.45 9.88 15.26; H140 4.47 11.00 14.61; H141 3.86 9.09 14.86"}, "run_times": ["search for the lowest product with the learned potential PET-MAD and D3(BJ), 2 runs (141 to 152 atoms): 699 to 1,120 s each on 16 vCPUs (AMD EPYC).", "first guesses at the step's saddles with the learned potential PET-MAD and D3(BJ), 2 runs (141 to 152 atoms): 438 to 683 s each on 16 vCPUs (AMD EPYC, Intel Xeon).", "relaxations with a learned potential, and not DFT, 3 runs (127 to 141 atoms): 46 to 58 s each on one shared H100.", "checks of the proposed structures with the learned potential PET-MAD and D3(BJ), 3 runs (141 to 152 atoms): 105 to 624 s each on 8 vCPUs (AMD EPYC).", "search for the step's paths with the learned potential PET-MAD and D3(BJ) (141 atoms): 6,700 s on 16 vCPUs (AMD EPYC).", "searches for saddles and their ends with a learned potential, and not DFT, 3 runs (141 atoms): 30 to 406 s each on one shared H100.", "single points of a molecule or a capped cluster in HSE06-D3(BJ), ωB97M-V, r²SCAN+rVV10, in a triple-zeta basis, in PySCF, 7 runs (3 to 29 atoms): 15 to 351 s each on 8 vCPUs (AMD EPYC, Intel Xeon).", "CCSD(T) of a molecule or a capped cluster in a triple-zeta basis, with MP2 in a quadruple-zeta one, in PySCF, 4 runs (26 to 29 atoms): 890 to 2,065 s each on 16 vCPUs (AMD EPYC, Intel Xeon).", "CCSD(T) of a molecule or a capped cluster in a triple-zeta basis, with MP2 in a quadruple-zeta one, in PySCF, 3 runs (3 to 15 atoms): 9 to 211 s each on 8 vCPUs (AMD EPYC, Intel Xeon)."]}